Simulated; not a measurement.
{"film": "amorphous In–Ga–Zn oxide (In:Ga:Zn = 1:3:6)", "defect": "one H in an oxygen vacancy", "method": "Plane-wave PAW DFT in VASP 6.6.1, with the potentials In_d, Ga_d_GW, Zn, O and H, at 450 eV, in a periodic amorphous cell of about 72 metal atoms, made self-consistent at the one k-point (¼, ¼, ¼). Each run begins with a rough one in PBEsol, which in a charged cell gives a BRMIX warning, as it starts from neutral atoms. Every run is a single point at a structure that r²SCAN relaxed in our DFT code, in a cell that a learned potential had quenched. A defect's structure is a minimum from a search about one site. It needn't be the lowest there, nor its charge the stable one. The cell has one defect for about 100 O, and a uniform background cancels any charge. Its O are matched to the perfect film's by the least movement, which also names any vacant site, and a distance from the defect is from the nearest of that site and its H. r²SCAN and LAK are meta-GGAs, and HSE06 is a screened hybrid. A quadrupole coupling, as NMR sees it, is C_Q = eQV_zz/h, where V_zz is the largest principal value in size of the electric field gradient at the nucleus, with the atoms at rest and no spin. η is that tensor's asymmetry, from 0 to 1, and near 1 the sign of C_Q means little. Q is 2.85783 for ²H, −25.58 for ¹⁷O, 772 for ¹¹⁵In, 107 for ⁷¹Ga and 122 for ⁶⁷Zn, in mb (Pyykkö, Mol. Phys. 116, 1328, 2018), the last good to 8%. The cores are frozen, so their polarisation is left out. The atoms described are any H, any hydroxyl's O, the nearest metal to any H on metal and, where electrons are trapped, the nearby metal or pair of metals whose spheres gain most s electrons in r²SCAN. Beside an H, those must also match the metals that hold the electrons in our DFT code. If that leaves no O or no metal, the most changed one is added, which is that within 4 Å whose 1s level the defect moves most, up or down. In, Ga and Zn count as bonded to O within 2.65, 2.35 and 2.5 Å, and to H within 2.45, 2.2 and 2.25, and H to O within 1.3.", "film's_making": "The film is modelled by 8 cubic, periodic and stoichiometric cells of 154 atoms, with no surface and no hydrogen of their own. A learned potential cooled each from a melt, at 10 K/ps from 1,900 to 700 K, at no pressure. r²SCAN relaxed the cells to zero pressure, though a cube keeps a shear stress of about 1 GPa, and aged them: it put a vacancy (neutral, and +2) or a proton at each O, or a hydride beside each metal atom, relaxed, undid that and relaxed again, and kept any form that was over 0.04 eV lower with no O–O or metal–metal bond. A wider search can still find lower ones. A sputtered or ALD film isn't made so, and its structure may differ.", "known_errors": "Against PySCF's r²SCAN with all electrons in 11 small molecules, the gradients at In, Ga and Zn were on average 10 to 12% too small with the usual potentials, and 2 to 4% with semicore ones, which free the next s and p shells. With either they were about 4% too small at O, and 3% too large at H. In four cells of amorphous InGaZnO₄, semicore potentials raised In's by 10%, Ga's by 9% and Zn's by 4%. No value here is corrected for that. In five defects' cells with the usual potentials, a cutoff of 600 eV or four k-points moved an element's in r²SCAN by under 1% on average. No larger cell was tried, and no second code has repeated a film.", "lab_check": "Against seven measured couplings of Zn, Ga and O in crystalline oxides and hydroxides, r²SCAN's median miss was 20%, which misses our bar of 15%, LAK's 20% and HSE06's 18%. r²SCAN's were 20 to 26% too small at three Ga, 43% at the one Zn, and up to 17% too large at three O. With semicore potentials, which we tried afterwards, its median miss was 18%. We found none at In or H, or in a film.", "series": "Quadrupole couplings: single H atoms in oxygen vacancies in amorphous In–Ga–Zn oxide (In:Ga:Zn = 1:3:6)", "cell": {"name": "cell 8, site 103", "atoms_with_no_defect": "In7 Ga21 Zn42 O84", "side_Å": 12.48, "film's_density_g/cm³": 5.44}, "charge": "−1", "hydrogen_is": "H on metal", "metals_about_the_vacant_site_in_the_perfect_film": "Ga2Zn", "atoms_within_4_Å_of_the_defect_or_described_below,_by_their_numbers_in_this_cell,_xyz_in_Å": "the vacant site: 0.62 -0.47 0.06; H 153: 0.00 0.00 0.00; Ga 19: -0.12 -0.37 -1.49; O 115: 1.80 -1.49 0.65; Zn 40: 1.78 0.41 1.23; Ga 16: 0.42 -2.59 1.31; Zn 53: -1.36 1.65 1.34; O 151: 0.48 1.53 1.99; O 133: -1.74 0.63 -1.89; O 77: 1.39 0.18 -2.47; O 102: -0.54 -1.45 2.49; O 82: -0.59 -1.97 -2.27; O 86: 2.54 1.91 -0.12; O 120: -0.98 -3.12 0.23; O 113: -0.79 3.00 0.04; O 100: -2.83 0.52 1.18; Ga 26: 2.73 1.22 -1.83; Ga 10: 3.34 -1.72 1.68; Zn 55: -1.26 2.65 -1.78; Zn 33: -3.30 0.73 -0.69; O 129: 3.22 -0.06 2.47; Zn 41: 1.10 3.40 0.17; Ga 24: -1.90 -3.21 -1.35; Zn 67: 1.56 -4.07 2.78", "about_this_form": ["In r²SCAN this form's highest filled level lies over the conduction edge or within 0.3 eV of it, so in a larger cell the band may take its electrons.", "Its H is bonded as at charge +1, and metals nearby trap the two further electrons. Except in Ga-rich films with no In, such forms nearly always lie over their site's form at +1 in HSE06, even with the Fermi level at the conduction edge."], "nuclei": [{"nucleus": "²H of atom 153", "is": "an H on metal", "neighbours_(and_how_many_O_each_metal_has)": "Ga at 1.54 Å (3 O), Zn at 2.20 Å (4 O); nearest O at 2.43 and 2.56 Å", "C_Q_MHz": {"r²SCAN": 0.081, "LAK": 0.084, "HSE06": 0.081}, "η": {"r²SCAN": 0.08, "LAK": 0.08, "HSE06": 0.08}}, {"nucleus": "¹⁷O of atom 129", "is": "the most changed O within 4 Å", "neighbours_(and_how_many_O_each_metal_has)": "Ga at 1.84 Å (4 O), Zn at 1.91 Å (4 O), Zn at 1.96 Å (4 O)", "from_the_defect_Å": 3.57, "in_the_perfect_film": "Ga at 1.83 Å (4 O), Zn at 1.90 Å (4 O), Zn at 1.97 Å (4 O)", "moved_from_there_Å": 0.19, "in_the_perfect_film_in_r²SCAN": {"C_Q_MHz": 4.23, "η": 0.25}, "C_Q_MHz": {"r²SCAN": 3.12, "LAK": 2.84, "HSE06": 3.34}, "η": {"r²SCAN": 0.21, "LAK": 0.19, "HSE06": 0.21}}, {"nucleus": "⁷¹Ga of atom 19", "is": "the nearest metal to an H on metal", "neighbours": "O at 1.84, 1.88 and 1.95 Å; H at 1.54 Å; nearest metal Zn at 2.86 Å", "from_the_defect_Å": 1.54, "in_the_perfect_film": "O at 1.82, 1.84, 1.84 and 1.89 Å; nearest metal Zn at 2.81 Å", "moved_from_there_Å": 0.19, "in_the_perfect_film_in_r²SCAN": {"C_Q_MHz": -9.4, "η": 0.53}, "C_Q_MHz": {"r²SCAN": -29.1, "LAK": -29.2, "HSE06": -30.0}, "η": {"r²SCAN": 0.48, "LAK": 0.48, "HSE06": 0.48}}, {"nucleus": "⁷¹Ga of atom 16", "is": "a metal with a share of the trapped electrons", "neighbours": "O at 1.85, 1.88 and 1.90 Å; nearest metal Zn at 2.38 Å", "from_the_defect_Å": 2.46, "in_the_perfect_film": "O at 1.81, 1.82, 1.83 and 1.83 Å; nearest metal Ga at 3.08 Å", "moved_from_there_Å": 0.75, "s_electrons_gained_in_r²SCAN": 0.09, "in_the_perfect_film_in_r²SCAN": {"C_Q_MHz": -5.0, "η": 0.53}, "C_Q_MHz": {"r²SCAN": 11.2, "LAK": 12.0, "HSE06": 12.3}, "η": {"r²SCAN": 0.74, "LAK": 0.84, "HSE06": 0.75}}, {"nucleus": "⁶⁷Zn of atom 67", "is": "a metal with a share of the trapped electrons", "neighbours": "O at 1.90, 1.99 and 2.07 Å; nearest metal Ga at 2.38 Å", "from_the_defect_Å": 4.61, "in_the_perfect_film": "O at 1.87, 1.94, 1.95 and 1.99 Å; nearest metal Ga at 2.80 Å", "moved_from_there_Å": 0.22, "s_electrons_gained_in_r²SCAN": 0.09, "in_the_perfect_film_in_r²SCAN": {"C_Q_MHz": 20.7, "η": 0.94}, "C_Q_MHz": {"r²SCAN": -23.7, "LAK": -24.6, "HSE06": -25.9}, "η": {"r²SCAN": 0.4, "LAK": 0.39, "HSE06": 0.38}}], "other_atoms_within_4_Å": {"columns": "the atom (and its neighbours), its distance from the defect in Å, C_Q in MHz in the perfect film in r²SCAN, the same here in r²SCAN, LAK and HSE06, and η here in r²SCAN", "rows": ["O 115 (Ga2Zn) 1.67 4.26 3.32 3.04 3.44 0.73", "Zn 40 (4 O and 1 H, was 4 O) 1.87 -18.4 -25.1 -25.5 -26.0 0.67", "Zn 53 (4 O) 2.52 34.3 -34.0 34.4 -35.6 1.00", "O 151 (GaZn2) 2.56 -3.12 -3.13 -2.95 -3.31 0.95", "O 133 (GaZn3) 2.65 3.54 3.27 3.08 3.38 0.56", "O 77 (Ga2Zn) 2.72 5.78 5.52 5.14 5.74 0.50", "O 102 (InGaZn) 2.86 4.36 3.76 3.57 3.95 0.48", "O 82 (InGa2Zn) 3.03 -4.02 -4.17 -3.94 -4.39 0.80", "O 86 (Ga2Zn2) 3.07 2.50 2.61 2.45 2.75 0.88", "O 120 (Ga2Zn) 3.09 4.93 -4.57 -4.26 -4.74 0.74", "O 113 (Zn4) 3.10 1.32 1.30 1.32 1.27 0.42", "O 100 (Zn3) 3.11 4.34 4.60 4.33 4.71 0.33", "Ga 26 (4 O) 3.30 10.6 10.2 10.3 10.7 0.87", "Ga 10 (4 O) 3.41 18.0 11.4 11.3 11.6 0.77", "Zn 55 (4 O) 3.43 -35.3 -34.1 -34.5 -35.3 0.96", "Zn 33 (4 O) 3.45 12.6 13.1 13.4 13.4 0.29", "Zn 41 (4 O) 3.58 20.3 -19.4 -19.7 -20.1 0.86", "Ga 24 (5 O) 3.97 -18.7 -19.6 -19.8 -20.5 0.58"]}, "run_times": ["r²SCAN ground state, with core levels and field gradients, in VASP, 2 runs (154 atoms): 494 to 692 s each on 16 vCPUs (AMD EPYC, Intel Xeon).", "LAK ground state, with core levels and field gradients, in VASP (154 atoms): 709 s on 16 vCPUs (Intel Xeon).", "HSE06 ground state, with core levels and field gradients, in VASP (154 atoms): 2,593 s on 16 vCPUs (Intel Xeon)."]}